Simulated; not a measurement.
{"formula": "C10H12CdN4O4", "space_group": "P-1", "property": "one free layer's structure and bands, and the energy to peel it off the crystal", "method": {"name": "r²SCAN+rVV10, with HSE06 for the gap that is marked so", "program": "dft", "known_error": "In our tests its exfoliation energies lay within the wide scatter of measurements for three crystals and 35% under the one measurement for a fourth, the gaps of 11 monolayers were on average a fifth narrower than tunnelling spectra give on a substrate (which itself narrows them), and the ionisation energies of three dichalcogenides were within 0.15 eV of the usual values on a substrate, so that with the narrow gaps their affinities came out 0.4 to 0.6 eV too large, while wide-gap BN's ionisation energy was 1.5 eV too small. Those tests were all without HSE06."}, "notes": ["The layers touch through hydrogen atoms and may be held by hydrogen bonds, which hold none of the crystals in our tests.", "The layer's values leave out spin–orbit coupling.", "The shortest contact between the crystal's layers is H–H.", "The layer was relaxed with about 14 Å of vacuum between its images, keeping its symmetry, and wasn't tested for distortions or unstable vibrations. Its cell is converged to about 0.3% by its stress, with any steps made between relaxations in fixed cells.", "The space group and the ground state are the bulk crystal's, as are the sizes of the errors in the later notes, though their warnings about the method hold for the layer too.", "The remaining notes are on the crystal's structure and ground state.", "The gap in r²SCAN+rVV10 is typically 20 to 30% too narrow, by our tests."], "caution": "Some of these results are doubtful; see the notes after them.", "structure": {"free_layer": {"layer_group_in_its_standard_setting": "p-1", "cell": {"a": 4.939, "b": 10.358, "gamma": 96.26}, "columns": ["element", "x", "y", "height_Å"], "atoms": [["Cd", 0.0, 0.0, 0.0], ["C", 0.3195, 0.8663, -3.006], ["C", 0.4772, 0.951, -1.983], ["C", 0.7198, 0.3827, -0.826], ["C", 0.9377, 0.6786, -0.344], ["C", 0.9499, 0.4325, -0.111], ["C", 0.0501, 0.5675, 0.111], ["C", 0.0623, 0.3214, 0.344], ["C", 0.2802, 0.6173, 0.826], ["C", 0.5228, 0.049, 1.983], ["C", 0.6805, 0.1337, 3.006], ["O", 0.7136, 0.9264, -1.699], ["O", 0.3647, 0.0454, -1.49], ["O", 0.6353, 0.9546, 1.49], ["O", 0.2864, 0.0736, 1.699], ["N", 0.7068, 0.2527, -0.778], ["N", 0.9132, 0.2139, -0.069], ["N", 0.0868, 0.7861, 0.069], ["N", 0.2932, 0.7473, 0.778], ["H", 0.3724, 0.907, -3.993], ["H", 0.3783, 0.7681, -2.979], ["H", 0.1012, 0.8663, -2.863], ["H", 0.5672, 0.4304, -1.345], ["H", 0.5609, 0.1798, -1.129], ["H", 0.7596, 0.687, -0.949], ["H", 0.2404, 0.313, 0.949], ["H", 0.4391, 0.8202, 1.129], ["H", 0.4328, 0.5696, 1.345], ["H", 0.8989, 0.1337, 2.863], ["H", 0.6217, 0.2319, 2.979], ["H", 0.6276, 0.093, 3.993]], "relaxed_in": "r²SCAN+rVV10"}, "bulk_crystal": {"cell": {"a": 5.011, "b": 6.731, "c": 10.36, "alpha": 74.21, "beta": 84.81, "gamma": 68.72}, "sites": [["Cd", "1a", 0, 0, 0], ["C", "2i", 0.0427, 0.0159, 0.4304], ["C", "2i", 0.0324, 0.0615, 0.669], ["C", "2i", 0.2157, 0.133, 0.3636], ["C", "2i", 0.3647, 0.319, 0.9058], ["C", "2i", 0.456, 0.4723, 0.7907], ["O", "2i", 0.133, 0.2934, 0.8931], ["O", "2i", 0.4786, 0.7725, 0.9891], ["N", "2i", 0.0842, 0.0047, 0.2141], ["N", "2i", 0.2334, 0.1225, 0.2355], ["H", "2i", 0.1632, 0.1607, 0.6626], ["H", "2i", 0.3289, 0.6403, 0.7959], ["H", "2i", 0.3246, 0.2211, 0.3983], ["H", "2i", 0.3483, 0.1813, 0.1542], ["H", "2i", 0.3183, 0.5534, 0.2013], ["H", "2i", 0.5922, 0.5469, 0.3049]], "relaxed_in": "r²SCAN+rVV10", "starting_structure": "a measured one from the Crystallography Open Database"}}, "values": {"exfoliation_energy_meV_per_Å2": 11.5, "exfoliation_energy_meV_per_atom": 19, "layer_band_gap_eV": 4.27, "layer_gap_is_direct": true, "layer_valence_top_at": "Γ", "layer_conduction_bottom_at": "Γ", "layer_band_gap_hse06_eV": 5.04, "layer_ionisation_energy_eV": 5.68, "layer_electron_affinity_eV": 1.41, "layer_magnetic_order": "none", "layer_thickness_between_outermost_nuclei_Å": 7.99, "layer_strain_when_freed_percent": {"least": -2.0, "greatest": 0.3}, "layer_spacing_in_the_crystal_Å": 6.06, "shortest_contact_between_layers_Å": 2.5}, "ground_state": {"method": "r²SCAN+rVV10", "program": "dft", "energy_above_hull_meV_per_atom": 179, "magnetic_order": "none"}, "notes_on_the_results": {"notes": ["Where the edges lie is less sure than the gap, since other valleys may come close.", "In HSE06, by the DFT code, at the same positions and without spin–orbit coupling, the layer's gap is 5.04 eV, direct or nearly so. The crystal's gap in HSE06 is 4.93 eV.", "The lowest empty level lies so near the vacuum's that it may be a diffuse state, which spreads out from the layer's faces. Its depth, and so the gap and the affinity, can depend much on the functional."]}, "run_times": {"this_property": ["r²SCAN+rVV10 single point, 12 runs (31 atoms): from 7 s to 12 s (both of those: 75 k-points) on 16 vCPUs, summing to 1.9 min.", "r²SCAN+rVV10 relaxation in a fixed cell, 6 runs (31 atoms): from 20 s (15 k-points, cell with vacuum, 8 steps) to 39 s (15 k-points, cell with vacuum, 13 steps) on 16 vCPUs (AMD EPYC), summing to 2.7 min.", "r²SCAN+rVV10 single point with band energies, 2 runs (31 atoms, 15 k-points, cell with vacuum): 14 s (bands at 16 k-points) and 22 s (bands at 44 k-points) on 16 vCPUs (AMD EPYC).", "HSE06 single point with band energies (31 atoms, 6 k-points, bands at 1 k-point, cell with vacuum): 23 s on 32 vCPUs (AMD EPYC).", "HSE06 single point with band energies (31 atoms, 24 k-points, bands at 1 k-point): 20 s on 16 vCPUs (AMD EPYC).", "Together these used 1.7 vCPU-hours."]}}